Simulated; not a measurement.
{"formula": "Ca2PdAu6", "space_group": "P-3m1", "property": "band gap", "method": {"name": "HSE06, without phonons or spin–orbit coupling", "program": "dft", "known_error": "In our tests HSE06 closed several narrow gaps, of up to 0.3 eV, and an optical one of 0.75 eV. A zero can also be false where the real crystal has a lower symmetry."}, "values": {"band_gap_eV": 0.0, "band_gap_with_spin_orbit_eV": null}, "structure": {"cell": {"a": 5.639, "c": 6.638}, "sites": [["Ca", "2d", "1/3", "2/3", 0.1229], ["Pd", "1a", 0, 0, 0], ["Au", "6i", 0.1712, 0.8288, 0.6782]], "relaxed_in": "r²SCAN", "starting_structure": "a calculated one from the Alexandria database"}, "ground_state": {"method": "r²SCAN", "program": "dft", "energy_above_hull_meV_per_atom": 29, "band_gap_eV": 0.0, "band_gap_with_spin_orbit_eV": 0.0, "magnetic_order": "none"}, "notes_on_the_results": {"notes": ["HSE06 with spin–orbit coupling wasn't run, since so plain a metal would have no gap with it either."]}, "run_times": {"this_property": ["HSE06 single point with band energies (9 atoms, 100 k-points, bands at 6 k-points): 43 s on 16 vCPUs (AMD EPYC)."]}}